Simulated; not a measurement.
{"material": "amorphous SiO₂/largely crystalline HfO₂ with an oxide layer of 75% Al and 25% Te", "family": "dipole layers between amorphous silica and largely crystalline hafnia", "design": {"dopant": "Al", "codopant": "Te", "share": 25}, "added_cations_1e14_per_cm2": {"Al": 5.44, "Te": 1.81}, "method": "Learned potentials made this structure. NEP89 quenched the two films, and PET-MAD relaxed them, and then, with every mass set to 25 u, melted the middle of the stack at 5000 K, held it at 3200 K for 4.5 ps, cooled it to 1400 K in 9 ps and then to 100 K, and relaxed it. r²SCAN at 500 eV (PAW, Γ point, dipole correction) then relaxed it for up to 12 steps, towards 0.12 eV/Å. Atoms tagged 0 stayed where the potentials put them, and those tagged 2 moved as one body. The undoped stacks' and crystalline oxides' values were calculated beforehand in the DFT code, with the same PAW files. A threshold shift is the vacuum step of a blank, which is the same stack with a layer of HfO₂, less this stack's.", "check_against_measurements": "This method missed its check: for six elements, differences between mean shifts were 0.32 V off, where 0.25 was allowed and predicting no change gives 0.44. That supports a large change's direction, and not its size. The other quantities are unchecked. Measured with Al alone, in other stacks: +40 mV for each 10¹⁴/cm² (Suarez-Segovia et al., IEEE Electron Device Letters), and +0.12 V for 0.56 nm of its oxide (Zheng et al., IEEE Transactions on Electron Devices, 2022). No measured shift was compared for Te.", "limits": "There is no silicon channel, gate metal or fixed charge, and the layer was put at the interface by hand. The potentials have no explicit long-range electrostatics. PET-MAD's energies favour large dipoles more than r²SCAN's do, so it probably exaggerates differences between layers. The slab's free faces can set its gap. The melt's height is fixed by an assumed volume for each oxide, which the added thickness mostly repeats.", "note": "This is one small glass. Its step scatters from glass to glass by 0.6 to 1.2 V, depending on the layer, so only the mean of many is a prediction. A state's shares are as the DFT code divides it among the atoms, and another division would give other shares.", "zero_of_the_shifts": "The blank only adds HfO₂ to HfO₂, which should shift nothing, yet its vacuum step lies 0.26 ± 0.05 V from that of the stack with no layer, for an unknown cause. So the zero of these shifts is unsure by about that much, and those from the blank were mostly more negative than the measured ones. This layer's mean shift is negative from the blank and positive from the stack with no layer, so the calculation doesn't show which way it moves a threshold.", "threshold_shift_of_all_cells_V": {"mean": -0.056, "standard_error": 0.079, "cells": 127, "mean_from_the_stack_with_no_layer": 0.21}, "r2SCAN": {"vacuum_step_hafnia_less_silica_eV": -0.847, "slab_gap_eV": 3.069, "highest_filled_state_shares": {"O": 0.95, "Si": 0.0, "Hf": 0.05, "Te": 0.0, "Al": 0.0}, "lowest_empty_state_shares": {"O": 0.47, "Si": 0.01, "Hf": 0.03, "Te": 0.48, "Al": 0.01}, "threshold_shift_V": -0.779, "largest_force_left_eV_per_angstrom": 0.106, "dopants": {"Al": {"effective_coordination_number": 4.36, "oxygen_bond_angstrom": 1.802, "share_of_its_oxygens_on_Si": 0.39, "share_of_its_oxygens_on_Hf": 0.7}, "Te": {"effective_coordination_number": 3.18, "oxygen_bond_angstrom": 1.933, "share_of_its_oxygens_on_Si": 0.43, "share_of_its_oxygens_on_Hf": 0.43}}, "Si_O_Si_bridges": 40, "oxygens_on_one_Si": 16, "O_O_bonds": 0}, "structure_from_the_learned_potentials": {"cell_angstrom": [10.5, 10.5, 29.0], "elements": "O Si O O O O O O O O O O O Si Si Si O O Si Si O O O O Si Si O Si Si O Si O Si O O O O Si O Si Si O O O Si O O O O O Si O O O O O O O Si O Si O Si O O Si Si Si Si O O O O Hf O O O Hf O O O Hf O O Hf O O Hf Hf O O Hf O O O O Hf O O O O Hf Hf O Hf O Hf Hf O Hf O O O Hf O O Hf O O Hf O O O Hf Hf O Hf O O O O Hf Hf O O Hf O O O O O Hf O O Te O O O Al Al Te Al O O Al O Al O O O O O Al O O", "tags": "100110001110111100110010000011100110110001111101011010011110000111001100121121222111221122211111122121222221211212221121221121112212211221112221111111111111111111111", "positions_angstrom": [[6.649, 0.566, 12.259], [8.002, 7.991, 6.16], [7.133, 3.147, 7.531], [7.88, 6.632, 9.639], [0.917, 5.809, 10.4], [8.863, 3.274, 5.623], [6.727, 7.056, 5.773], [1.797, 2.548, 8.61], [4.925, 2.002, 15.954], [4.521, 4.6, 12.819], [2.611, 8.09, 9.626], [3.029, 1.208, 6.696], [8.598, 9.258, 13.615], [4.134, 0.113, 11.972], [6.457, 5.842, 14.945], [3.102, 5.125, 12.327], [7.755, 9.486, 5.498], [6.931, 1.698, 5.274], [6.024, 4.71, 12.198], [10.138, 8.791, 13.371], [6.109, 5.636, 7.906], [7.339, 0.576, 7.634], [0.04, 3.165, 10.44], [2.779, 5.827, 8.512], [5.842, 5.8, 6.319], [6.678, 1.872, 8.401], [9.803, 2.257, 8.079], [6.895, 0.259, 6.076], [4.128, 8.723, 9.501], [2.49, 0.023, 12.362], [0.678, 4.411, 11.24], [10.271, 7.116, 8.291], [10.006, 3.238, 6.76], [0.263, 8.968, 11.884], [6.587, 3.224, 12.098], [5.298, 10.439, 6.078], [5.995, 5.382, 10.716], [6.195, 1.825, 11.41], [10.113, 4.796, 7.206], [2.876, 5.554, 6.912], [8.895, 7.682, 8.949], [6.935, 1.925, 9.965], [9.259, 0.537, 11.754], [4.468, 9.512, 10.859], [5.808, 0.732, 16.328], [9.536, 5.12, 15.332], [8.03, 8.326, 7.745], [3.328, 6.21, 11.154], [1.516, 6.285, 6.327], [8.647, 1.987, 13.855], [10.047, 10.018, 10.808], [4.183, 9.732, 8.244], [4.562, 1.577, 11.401], [0.881, 2.665, 6.111], [4.234, 6.1, 6.188], [9.243, 8.946, 9.894], [0.513, 9.748, 14.41], [4.934, 9.794, 16.441], [2.331, 6.508, 9.898], [3.01, 3.944, 6.718], [10.464, 6.344, 6.867], [6.355, 4.455, 5.504], [4.367, 0.51, 7.281], [10.348, 4.614, 12.62], [0.429, 0.53, 9.837], [6.29, 6.306, 9.395], [2.219, 2.569, 7.03], [7.271, 3.165, 5.918], [0.387, 2.064, 9.284], [5.278, 7.577, 9.378], [9.401, 7.14, 5.861], [5.075, 1.674, 8.184], [3.802, 2.279, 20.147], [9.283, 10.109, 23.298], [2.358, 9.103, 19.046], [6.214, 7.97, 17.744], [5.783, 8.646, 21.905], [9.183, 6.137, 19.676], [2.283, 0.868, 21.718], [2.284, 3.394, 21.906], [7.534, 0.902, 23.674], [1.476, 7.402, 18.342], [2.273, 5.578, 18.676], [6.933, 0.156, 15.298], [7.532, 7.527, 22.194], [4.032, 6.153, 23.666], [4.581, 10.126, 13.493], [1.854, 2.359, 16.249], [2.284, 10.111, 23.299], [4.034, 8.961, 23.726], [9.281, 0.863, 21.715], [5.69, 1.656, 19.51], [7.563, 2.269, 20.051], [1.006, 3.585, 14.684], [9.858, 6.127, 17.706], [7.744, 7.552, 20.122], [10.251, 10.346, 16.688], [4.034, 0.903, 23.669], [2.284, 8.644, 21.907], [2.989, 2.618, 17.968], [5.784, 6.12, 21.713], [1.782, 3.875, 19.34], [4.033, 2.278, 22.199], [9.283, 3.389, 21.91], [5.783, 4.862, 23.295], [7.53, 3.713, 23.724], [4.032, 7.529, 22.196], [3.172, 6.119, 15.569], [7.532, 8.961, 23.721], [9.701, 7.177, 15.914], [5.578, 3.423, 18.339], [0.535, 3.71, 23.724], [0.005, 1.551, 15.573], [5.784, 10.112, 23.298], [9.285, 8.64, 21.906], [0.531, 6.151, 23.674], [9.365, 2.371, 19.202], [7.237, 5.55, 18.829], [9.287, 6.112, 21.714], [2.449, 0.692, 19.386], [2.278, 6.117, 21.716], [4.034, 3.712, 23.724], [1.541, 0.623, 17.477], [6.754, 8.69, 15.93], [0.533, 7.524, 22.2], [4.664, 7.494, 19.732], [4.314, 8.761, 18.228], [0.815, 1.989, 19.95], [0.534, 8.96, 23.726], [7.533, 6.154, 23.666], [9.402, 0.731, 18.189], [2.283, 4.861, 23.298], [7.532, 2.276, 22.2], [0.275, 7.354, 19.954], [10.298, 4.351, 19.726], [0.534, 2.275, 22.198], [5.783, 3.395, 21.904], [3.232, 7.51, 17.047], [7.625, 6.908, 15.395], [8.546, 3.533, 17.637], [5.786, 0.869, 21.717], [9.283, 4.86, 23.298], [0.531, 0.9, 23.67], [8.67, 8.942, 16.442], [2.734, 9.874, 14.177], [2.581, 1.096, 14.852], [0.652, 3.45, 17.546], [2.341, 5.802, 13.619], [0.49, 5.36, 14.168], [9.872, 4.471, 16.91], [10.491, 2.186, 13.678], [4.45, 3.276, 17.017], [10.271, 7.241, 13.907], [3.34, 4.23, 16.06], [6.307, 6.993, 19.313], [2.176, 3.94, 11.733], [6.961, 4.288, 17.686], [4.392, 0.08, 19.145], [6.812, 5.452, 13.412], [5.12, 6.803, 15.047], [6.452, 0.945, 17.807], [6.314, 4.688, 16.091], [8.106, 0.394, 13.118], [0.513, 8.474, 16.953], [1.202, 6.234, 15.785]]}, "structure_after_r2SCAN": {"cell_angstrom": [10.5, 10.5, 29.0], "elements": "O Si O O O O O O O O O O O Si Si Si O O Si Si O O O O Si Si O Si Si O Si O Si O O O O Si O Si Si O O O Si O O O O O Si O O O O O O O Si O Si O Si O O Si Si Si Si O O O O Hf O O O Hf O O O Hf O O Hf O O Hf Hf O O Hf O O O O Hf O O O O Hf Hf O Hf O Hf Hf O Hf O O O Hf O O Hf O O Hf O O O Hf Hf O Hf O O O O Hf Hf O O Hf O O O O O Hf O O Te O O O Al Al Te Al O O Al O Al O O O O O Al O O", "tags": "100110001110111100110010000011100110110001111101011010011110000111001100121121222111221122211111122121222221211212221121221121112212211221112221111111111111111111111", "positions_angstrom": [[6.833, 0.611, 12.304], [8.002, 7.991, 6.16], [7.133, 3.147, 7.531], [7.912, 6.616, 9.634], [1.018, 5.849, 10.447], [8.863, 3.274, 5.623], [6.727, 7.056, 5.773], [1.797, 2.548, 8.61], [5.299, 2.141, 15.779], [4.709, 4.61, 12.8], [2.687, 8.11, 9.665], [3.029, 1.208, 6.696], [8.748, 9.245, 13.657], [4.297, 0.13, 11.939], [6.796, 5.944, 14.856], [3.296, 5.118, 12.265], [7.755, 9.486, 5.498], [6.931, 1.698, 5.274], [6.209, 4.718, 12.172], [10.3, 8.861, 13.302], [6.109, 5.636, 7.906], [7.339, 0.576, 7.634], [0.114, 3.206, 10.445], [2.779, 5.827, 8.512], [5.842, 5.8, 6.319], [6.678, 1.872, 8.401], [9.803, 2.257, 8.079], [6.895, 0.259, 6.076], [4.201, 8.732, 9.5], [2.651, 0.045, 12.304], [0.818, 4.423, 11.238], [10.271, 7.116, 8.291], [10.006, 3.238, 6.76], [0.359, 8.977, 11.79], [6.788, 3.241, 12.088], [5.298, 10.439, 6.078], [6.074, 5.342, 10.679], [6.364, 1.836, 11.43], [10.113, 4.796, 7.206], [2.876, 5.554, 6.912], [8.895, 7.682, 8.949], [7.019, 1.911, 9.946], [9.366, 0.523, 11.85], [4.628, 9.546, 10.814], [6.228, 0.901, 16.14], [9.895, 5.26, 15.306], [8.03, 8.326, 7.745], [3.497, 6.185, 11.078], [1.516, 6.285, 6.327], [8.926, 2.12, 13.888], [10.056, 10.036, 10.799], [4.183, 9.732, 8.244], [4.731, 1.605, 11.414], [0.881, 2.665, 6.111], [4.234, 6.1, 6.188], [9.223, 8.96, 9.899], [0.683, 9.875, 14.287], [5.421, 9.942, 16.292], [2.421, 6.526, 9.906], [3.01, 3.944, 6.718], [10.464, 6.344, 6.867], [6.355, 4.455, 5.504], [4.367, 0.51, 7.281], [10.548, 4.616, 12.655], [0.404, 0.556, 9.817], [6.327, 6.297, 9.383], [2.219, 2.569, 7.03], [7.271, 3.165, 5.918], [0.388, 2.087, 9.284], [5.335, 7.578, 9.361], [9.401, 7.14, 5.861], [5.075, 1.674, 8.184], [4.329, 2.445, 20.009], [9.806, 10.309, 23.162], [2.84, 9.284, 18.908], [6.66, 8.101, 17.579], [6.306, 8.845, 21.769], [9.673, 6.327, 19.568], [2.806, 1.068, 21.582], [2.807, 3.593, 21.77], [8.056, 1.102, 23.538], [1.943, 7.595, 18.211], [2.743, 5.755, 18.496], [7.314, 0.339, 15.032], [8.055, 7.726, 22.059], [4.554, 6.353, 23.53], [4.737, 10.082, 13.435], [2.277, 2.494, 16.16], [2.806, 10.31, 23.164], [4.557, 9.161, 23.59], [9.804, 1.062, 21.579], [6.193, 1.811, 19.338], [8.039, 2.467, 19.926], [1.329, 3.679, 14.63], [10.316, 6.291, 17.617], [8.238, 7.749, 19.972], [10.633, 10.52, 16.699], [4.556, 1.103, 23.534], [2.806, 8.843, 21.771], [3.469, 2.782, 17.829], [6.307, 6.319, 21.577], [2.297, 4.064, 19.218], [4.556, 2.478, 22.063], [9.806, 3.588, 21.774], [6.306, 5.062, 23.159], [8.053, 3.912, 23.589], [4.554, 7.729, 22.06], [3.52, 6.262, 15.449], [8.055, 9.16, 23.585], [10.08, 7.335, 15.86], [6.03, 3.561, 18.201], [1.057, 3.91, 23.589], [0.345, 1.685, 15.552], [6.307, 10.311, 23.162], [9.808, 8.84, 21.771], [1.053, 6.351, 23.539], [9.868, 2.565, 19.156], [7.702, 5.718, 18.712], [9.809, 6.312, 21.578], [2.959, 0.878, 19.274], [2.8, 6.317, 21.58], [4.557, 3.912, 23.588], [1.955, 0.798, 17.408], [7.2, 8.826, 15.748], [1.056, 7.723, 22.064], [5.156, 7.69, 19.604], [4.781, 8.92, 18.075], [1.34, 2.193, 19.84], [1.057, 9.159, 23.59], [8.055, 6.354, 23.53], [9.841, 0.878, 18.22], [2.806, 5.061, 23.162], [8.055, 2.475, 22.064], [0.763, 7.546, 19.832], [10.816, 4.553, 19.618], [1.056, 2.474, 22.063], [6.306, 3.595, 21.768], [3.661, 7.688, 16.899], [7.984, 6.996, 15.293], [9.012, 3.686, 17.577], [6.309, 1.069, 21.582], [9.806, 5.06, 23.162], [1.054, 1.1, 23.534], [9.043, 9.111, 16.404], [2.886, 9.908, 14.109], [2.871, 1.132, 14.766], [1.115, 3.601, 17.462], [2.574, 5.863, 13.534], [0.796, 5.453, 14.13], [10.334, 4.623, 16.858], [10.752, 2.29, 13.665], [4.933, 3.471, 16.831], [10.577, 7.331, 13.846], [3.741, 4.383, 15.921], [6.793, 7.177, 19.174], [2.334, 3.949, 11.682], [7.424, 4.433, 17.597], [4.891, 0.246, 18.974], [7.059, 5.496, 13.318], [5.459, 6.892, 14.917], [6.937, 1.136, 17.581], [6.666, 4.793, 16.02], [8.235, 0.481, 13.297], [0.919, 8.648, 16.851], [1.561, 6.389, 15.713]]}, "run_times": ["melt and quench of 2 cells with the learned potential PET-MAD, 64 runs (165 atoms): 1,908 to 4,987 s each on 4 vCPUs (AMD EPYC, Intel Xeon).", "r²SCAN relaxation, 128 runs (165 atoms): 108 to 736 s each on 16 vCPUs (AMD EPYC, Intel Xeon).", "HSE06 single point, 4 runs (165 atoms): 373 to 729 s each on 16 vCPUs (AMD EPYC, Intel Xeon)."]}